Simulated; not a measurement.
{"formula": "TbPd2Ge2", "space_group": "I4/mmm", "property": "electric field gradients and quadrupole couplings", "method": {"name": "r²SCAN", "program": "our DFT code", "known_error": "In our tests on 74 crystals, 83 quadrupole couplings of various elements lay typically 10% from the measured ones, and within 25% four times in five, though small ones can be far off."}, "notes": ["The gradients are for atoms at rest. Vzz is the tensor's principal value of largest size. A coupling is the size of eQVzz/h, for the isotope's tabulated quadrupole moment Q (Stone, IAEA, INDC(NDS)-0833, 2021).", "The gradient at Pd is what is left of large parts that cancel. In our repeats of gradients over 0.3 × 10²¹ V/m² that passed our other checks, our DFT code's and VASP's sizes differed by over a quarter at 3 of 36 sites of Pd and 12 of 55 of Pt.", "In our tests on five metals of lanthanides with 4f in the core, each relaxed in both codes, our DFT code's and VASP's gradients at atoms other than the lanthanide and Pt differed by up to a quarter, and small ones and their asymmetries by more.", "Any hyperfine field from the 4f moments of Tb is left out.", "The remaining notes are on the crystal's structure and ground state.", "Tb is calculated as trivalent, with its 4f electrons held in the core, so their moment and levels are left out. Its PAW file is pslibrary's, regenerated with an added f projector that was set by agreement with VASP."], "caution": "Some of these results are doubtful; see the notes after them.", "values": {"sites": {"Tb": {"Vzz_1e21_V_per_m2": null}, "Pd": {"Vzz_1e21_V_per_m2": 1.84, "asymmetry": 0.0, "isotope": "105Pd", "quadrupole_coupling_size_MHz": 29.4, "highest_NQR_line_MHz": 8.83}, "Ge": {"Vzz_1e21_V_per_m2": 4.56, "asymmetry": 0.0, "Vzz_axis": "along c (towards a neighbouring Ge)", "isotope": "73Ge", "quadrupole_coupling_size_MHz": 21.6, "highest_NQR_line_MHz": 3.6}}}, "structure": {"cell": {"a": 4.235, "c": 10.141}, "sites": [["Tb", "2a", 0, 0, 0], ["Pd", "4d", 0, 0.5, 0.25], ["Ge", "4e", 0, 0, 0.3807]], "relaxed_in": "r²SCAN", "starting_structure": "a calculated one from the Materials Project"}, "ground_state": {"method": "r²SCAN", "program": "our DFT code", "energy_above_hull_meV_per_atom": 0, "magnetic_order_without_4f_moments": "none"}, "notes_on_the_results": {"notes": ["In 10²¹ V/m², Vzz comes out as −1.32 (asymmetry 0.00) at Tb. That isn't given as a value, since the 4f electrons are frozen as a round shell, which leaves out their own gradient.", "By Löwdin's projections, Ge's p orbital along the axis of Vzz holds 0.90 electrons, and the two across it 1.07 each on average. These counts move charge from anions to cations, so they compare only between sites with like neighbours, and to about 0.03 electron. In our tests an imbalance of under 0.2 electron followed the gradient poorly.", "At Pd, a coarser mesh of k-points may change the gradient by up to a quarter, or by 0.04 × 10²¹ V/m² where it is small.", "The remaining notes are on the crystal's structure and ground state.", "Learned potentials relaxed some other structures of this formula and put them higher, and DFT didn't calculate them, so one may still be lower."]}, "run_times": {"this_property": ["Our DFT code, r²SCAN single point with electric field gradients, 2 runs (5 atoms): 32 s (2,025 k-points) and 64 s (4,608 k-points) on 4 vCPUs (Intel Xeon).", "Our DFT code, r²SCAN single point (5 atoms, 972 k-points): 15 s on 4 vCPUs (AMD EPYC).", "Together these used 7.4 vCPU-minutes."]}}